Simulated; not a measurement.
{"formula": "HfMoMn", "space_group": "Imma", "property": "magnetic ground state among collinear orders", "method": {"name": "r²SCAN", "program": "dft", "known_error": "On metals of V to Ni other than oxides and halides in our tests, it told rightly whether a magnet has a net moment or is an antiferromagnet in 82 of 96, made strong magnets' net moments 14% too large on average, and gave moments to 13 of 22 that have no magnetic order. Its competing phases and elements may have used any of our builds. Put on one zero, their energies agreed within 0.13 meV per atom in nine of ten, but about one magnetic run in fifty ended in another state."}, "notes": ["The moments are spins alone, and a site's is that within a sphere whose radius is about 0.4 of its atom's shortest bond.", "The values with spin–orbit coupling rest on a further run, with no atom moved and the spins started along c. All the others leave it out.", "Plain r²SCAN's moments in the antiferromagnetic metals that we tested were about right where the measured ones are large, but 1 to 2 μB too high where those are about 2 μB or less. Plain r²SCAN also gives moments, small or large, to many metals that have no magnetic order."], "caution": "Some of these results are doubtful; see the notes after them.", "values": {"magnetic_order": "antiferromagnetic", "kind_of_order_is_decided_in_this_method": true, "net_moment_μB_per_formula_unit": 0.0, "site_moments_μB": {"Hf": [0.15, -0.15], "Mn": [2.53, -2.53]}, "with_spin_orbit": {"sizes_of_spin_moments_μB": {"Hf": 0.15, "Mn": 2.53}}, "without_it_on_the_same_k_points": {"sizes_of_spin_moments_μB": {"Hf": 0.15, "Mn": 2.54}}, "list_of_orders": [{"order": "the ground state's order (spins opposed in none of the Mn–Mn pairs at 2.64 Å, all at 4.48 Å and none at 5.10 Å)", "energy_meV_per_magnetic_atom": -59}, {"order": "parallel spins", "energy_meV_per_magnetic_atom": 0}, {"order": "spins opposed in half of the Mn–Mn pairs at 2.64 Å, half at 4.48 Å and none at 5.10 Å", "energy_meV_per_magnetic_atom": 28}, {"order": "spins opposed in all of the Mn–Mn pairs at 2.64 Å, none at 4.48 Å and none at 5.10 Å", "energy_meV_per_magnetic_atom": 33}]}, "structure": {"cell": {"a": 5.11, "b": 5.253, "c": 7.373}, "sites": [["Hf", "4e", 0, 0.25, 0.6255], ["Mo", "4c", 0.25, 0.25, 0.25], ["Mn", "4a", 0, 0, 0]], "relaxed_in": "r²SCAN", "starting_structure": "a calculated one, made by putting other elements into a structure from the Materials Project or the Crystallography Open Database and relaxing it with the learned potential PET-OMat"}, "ground_state": {"method": "r²SCAN", "program": "dft", "energy_above_hull_meV_per_atom": 44}, "notes_on_the_results": {"notes": ["By their coarse meshes of k-points, the list's energies can be several meV off.", "Spins are parallel out to 2.63 Å, and opposed in all of the Mn–Mn pairs at 4.49 Å and in none at 5.11 Å. The spins form alternating (001) layers, 3.7 Å apart.", "This is the lowest state found from 16 collinear starts. The list's distances and energies, per Mn, are from rougher runs with fewer k-points, on the structure relaxed from parallel spins. With the two compared states relaxed and with the full k-points, this state lies 64 meV per Mn below parallel spins. The list leaves out further states, from +41 up."]}}